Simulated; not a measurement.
{"formula": "Sr2Pd3Sb2", "space_group": "C2/m", "property": "optical response and colour of a metal", "method": {"name": "r²SCAN", "program": "dft", "known_error": "In our tests on 21 metals, its reflectance near 633 nm missed the measured one by 4 percentage points in the median, but by 19 to 28 in copper, TiN and AuAl₂, and in an earlier test by 38 in VN."}, "notes": ["The spectrum is that of independent particles, without local fields or spin–orbit coupling. The free electrons' damping isn't calculated, but taken as 0.1 eV. The transitions between bands are smeared by 0.1 eV, and their lifetimes, which would smooth peaks and dips, are left out.", "A reflectance is a flat surface's at normal incidence, and the colour is that of its mirror reflection in daylight. They and ε are means over polarisations. The film is free-standing and has that mean ε, and the sunlight is AM1.5G. The sphere is far smaller than the wavelength, and a value for a range is a mean over photon energy.", "The lowest plasmon is taken as the first energy at which ε₁ rises through zero with an ε₂ under 2, or under 5 if that zero is sharp. The strongest peak of energy loss can lie far higher. Over 8 eV ε₁ often grazes zero, so the plasmon can be many eV wide, and another zero could have counted. Its energy hasn't been tested against measurement."], "values": {"unscreened_plasma_energy_of_free_electrons_eV": 3.52, "least_unscreened_plasma_energy_over_polarisations_eV": 1.7, "polarisation_of_plasmon_and_onset": "in the direction in which the crystal conducts best", "lowest_plasmon_eV": 12.59, "interband_onset_eV": null, "reflectance_percent": {"450 nm": 40, "550 nm": 43, "633 nm": 45, "650 nm": 46}, "permittivity_at_633_nm": {"ε1": 1.2, "ε2": 12}, "interband_ε2": {"0.5 eV": 19, "0.75 eV": 18, "1 eV": 18, "1.25 eV": 15, "1.5 eV": 16, "2 eV": 12, "3 eV": 8.6, "5 eV": 6.1}, "colour_CIELAB": {"L*": 71, "a*": 0, "b*": 3, "C*": 3}, "sunlight_absorbed_by_an_opaque_piece_percent": 52, "daylight_through_a_10_nm_film_percent": 37, "width_of_hyperbolic_range_eV": 0.21, "absorption_of_a_small_sphere_in_water_um2_per_um3": {"400 to 700 nm": 20, "700 to 1350 nm": 7.1}, "mean_interband_ε2_from_800_to_2500_nm": 17}, "structure": {"cell": {"a": 11.479, "b": 4.446, "c": 7.226, "beta": 113.84}, "sites": [["Sr", "4i", 0.3666, 0, 0.2473], ["Pd", "2a", 0, 0, 0], ["Pd", "4i", 0.1349, 0, 0.4262], ["Sb", "4i", 0.3542, 0, 0.7725]], "relaxed_in": "r²SCAN", "starting_structure": "a calculated one from the Alexandria database"}, "ground_state": {"method": "r²SCAN", "program": "dft", "energy_above_hull_meV_per_atom": 121, "magnetic_order": "none"}, "notes_on_the_results": {"notes": ["The free electrons' plasma energy is 3.52 eV (4.7 along b, 3.5 at 56° from c and 1.7 at 32° from a). The plasmon is given for light polarised in the direction in which the crystal conducts best. That polarisation's ε₁ first rises through zero at 1.31 eV, but with an ε₂ of 12 that is too damped to count as a plasmon. The lowest zero that is sharp, or has little loss, is the plasmon at 12.59 eV.", "For light polarised in the direction in which the crystal conducts best, the ε₂ of the transitions between bands is already over 1 at 0.3 eV, the lowest energy that is looked at, so no onset is given. A clear window, in which it stays under 1 just above the plasmon, is looked for only where the plasmon lies under 5 eV.", "At 633 nm, by axis, ε is −2.6 + 11i at 45° from a, 1.2 + 12i along b and 4.9 + 13i at 21° from c. Depending on the polarisation, the reflectance runs from 42 to 49%, a contrast of 7 points.", "The absorption of a small sphere of it in water has no strong, clear peak between 0.5 and 5 eV, but rises to 65 μm² per μm³ by 5 eV. The sphere's plasmon needs ε₁ near −3.5 and a small ε₂.", "From 0.64 eV to 0.85 eV the crystal is hyperbolic: ε₁ is negative for one polarisation and positive for another, and in both larger in size than ε₂. The loss matters least at 0.78 eV, where ε is −22 + 16i along b and 12 + 9.0i at 16° from c. Its lower end is set by the positive ε₁, and just beyond it ε is 8.1 + 8.1i at 20° from c. Its upper end is set by the negative ε₁, and just beyond it ε is −15 + 15i along b."]}, "run_times": {"this_property": ["r²SCAN single point with independent-particle optics (7 atoms, 392 k-points, 196-point k-mesh for the optics, 126 bands, k·p interpolation between the k-points): 5.6 min on 4 vCPUs (Intel Xeon)."]}}